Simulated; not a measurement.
{"formula": "BaMg2Ag2", "space_group": "I4/mmm", "property": "relaxed structure and formation energy", "method": {"name": "r²SCAN", "program": "dft", "known_error": "On alloys and other crystals with few anions or none in our tests, it missed measured formation enthalpies by 0.05 eV per atom and volumes by 1.5% on average. Its competing phases and elements may have used any of our builds. Put on one zero, their energies agreed within 0.13 meV per atom in nine of ten, but about one magnetic run in fifty ended in another state."}, "notes": ["A learned potential took the relaxation's first steps, and DFT finished it. No distortion of lower symmetry was looked for, except any that an order of spins or orbitals brings, so the crystal may be unstable against one.", "The hull is built from a list of measured and predicted phases of these elements, in the same method. Most of those were relaxed by a learned potential and then loosely by DFT, which in a few left the potential's cell as it was.", "In our tests the cohesive energies of 22 transition metals missed by 0.4 eV per atom on average, and a compound carries its elements' errors in proportion.", "The states at the Fermi level are averaged over about 0.1 eV.", "The formation energy is relative to bcc Ba, hcp Mg and fcc Ag."], "values": {"formation_energy_eV_per_atom": -0.143, "energy_above_hull_meV_per_atom": 78, "cohesive_energy_eV_per_atom": 2.38, "band_gap_eV": 0.0, "states_at_fermi_level_per_eV_per_atom": 0.44, "unenhanced_sommerfeld_coefficient_mJ_per_K2_per_mol_of_atoms": 1.04, "density_g_per_cm3": 4.86, "volume_Å3_per_atom": 27.45, "magnetic_order": "none", "dimensions_of_bonding": 3, "is_polar": false, "nearest_neighbours_Å": {"Mg–Ag": 2.77, "Ba–Ag": 3.67}, "neighbours": {"Ba": "8 Ag at 3.67 Å and 10 Mg (2 at 3.70 and 8 at 3.94 Å)", "Mg": "4 Ag at 2.77 Å, 1 Mg at 3.13 Å and 5 Ba (1 at 3.70 and 4 at 3.94 Å)", "Ag": "4 Mg at 2.77 Å, 4 Ag at 3.61 Å and 4 Ba at 3.67 Å"}, "lowest_mixture_of_other_formulas": [{"formula": "BaMg4Ag2", "space_group": "P4_2/mnm", "share_of_atoms": 0.7, "formation_energy_eV_per_atom": -0.191, "structure_is_from": "Alexandria"}, {"formula": "BaAg2", "space_group": "P6/mmm", "share_of_atoms": 0.3, "formation_energy_eV_per_atom": -0.291, "structure_is_from": "the Materials Project"}], "energy_above_that_mixture_meV_per_atom": 78}, "structure": {"cell": {"a": 5.107, "c": 10.527}, "sites": [["Ba", "2a", 0, 0, 0], ["Mg", "4e", 0, 0, 0.3514], ["Ag", "4d", 0, 0.5, 0.25]], "relaxed_in": "r²SCAN", "before_relaxation": {"source": "a calculated one from the Alexandria database", "space_group": "I4/mmm", "cell": {"a": 5.124, "c": 10.596}, "sites": [["Ba", "2a", 0, 0, 0], ["Mg", "4e", 0, 0, 0.3548], ["Ag", "4d", 0, 0.5, 0.25]]}}, "notes_on_the_results": {"notes": ["Another structure of this formula, one from OQMD in space group I4/mmm too but with its atoms arranged differently, lies 64 meV per atom below the crystal. That structure has a formation energy of −0.206 eV per atom and 26.7 Å³ per atom, and is listed with 5 atoms in its primitive cell. On its own mesh of k-points, that structure's gap is zero in r²SCAN.", "The BaAg₂ in the mixture lies 7 meV per atom below a measured form, which is in space group Imma (COD 2009180).", "No lower state came from starting with parallel spins."]}, "run_times": {"relaxation_and_ground_state": ["The learned potential PET-MAD, first guess at the structure, which DFT may not use (5 atoms): 10 s on 4 vCPUs (Intel Xeon).", "r²SCAN single point, 5 runs (5 atoms): from 5 s (245 k-points, light settings) to 10 s (800 k-points) on 4 vCPUs, summing to 37 s.", "r²SCAN relaxation (5 atoms, 288 k-points, 6 steps): 19 s on 4 vCPUs (Intel Xeon).", "r²SCAN single point with band energies (5 atoms, 400 k-points, bands at 153 k-points): 16 s on 4 vCPUs (Intel Xeon).", "Together these used 5.5 vCPU-minutes."]}}